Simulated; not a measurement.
{"material": "NbZn₃ on InGaP₂(001)", "family": "metallic compounds on III–V and II–VI semiconductors", "design": {"semiconductor": "InGaP2", "face": "(001)", "contact": "NbZn3"}, "name": "NbZn₃ on InGaP₂(001)", "semiconductor": "InGaP2", "semiconductor_face": "(001)", "contact": "NbZn3", "contact_structure": "relaxed from COD 2310977", "contact_space_group": "Pm-3m", "spin": "none, so any magnetic order is left out", "terminating_element": null, "segregated_element": null, "method": "Periodic cells of alternating semiconductor and contact, each with two interfaces and its own orientation of the contact, which takes the strain. The learned potential PET-MAD chose each cell's endings and arrangement. Our DFT code then relaxed all but the semiconductor's middle in r²SCAN (PAW, 480 eV). A barrier joins r²SCAN's Fermi level to the bulk's HSE06 band edges through the electrostatic potential in that middle, with spin–orbit coupling in the valence edge. It and the interface energy are means of the cell's two interfaces. The interface energy is against the bulk semiconductor and the strained contact, whose strain energy is the learned potential's, at the chemical potentials given, which are in the middle of any range that is left free, and against the pure element for any added atoms. That with no reservoir has each cell at the potentials that favour it least, of those that the two crystals allow with the difference between the two mixed elements held as given. A relaxation has settled once its forces are under 0.12 eV/Å and the next step promises under 0.03 eV, or once they are under 0.35 eV/Å and two steps have gained under 0.03 eV.", "check_against_measurements": {"summary": "This method failed its comparison with measurements on such contacts. Against 47 published barriers of cleanly laid contacts on III–V crystals, nearly all pure metals and two on an antimony-covered face, it was 0.30 eV off (root mean square), and 0.19 eV too low on average. The difference between two contacts on one crystal was 0.22 eV off, which is worse than the 0.17 eV of predicting none, though the difference between two semiconductors under one metal did beat that. These compounds, the ordered alloys and interface energies are unchecked. So these values are this method's, and aren't known to be a real contact's.", "properties": {}}, "notes": ["every interface is clean and at 0 K; the search lets the outer 3 to 4 Å of each crystal mix, which for a reactive metal can take up most or all of the contact, as that may be only 11 Å thick", "the search is short and can miss the lowest arrangement, and the barriers have no image lowering or band bending", "the k-mesh is shifted to leave out the zone's centre, so states at a band's very edge aren't sampled; a negative barrier means that the Fermi level lies in the band, and its size is rough", "VASP supplied the band edges' small steps from the k-mesh to the true extrema, and the spin–orbit shift", "the two mixed elements' chemical potentials differ as the energies of formation of InP and GaP do, or as nearly as the contact allows", "InGaP₂ is an ordered crystal, which stands for the alloy with equal parts"], "caution": "Some of these results are doubtful; see the notes after them.", "electron_barrier_eV": 0.73, "hole_barrier_eV": 1.0, "hse06_band_gap_eV": 1.73, "interface_energy_J_per_m2": 0.83, "interface_energy_with_no_reservoir_J_per_m2": 1.11, "values_are": "means over the cells", "cells_without_a_result": 0, "barrier_standard_error_eV": 0.08, "barrier_standard_error_is": "from the 0.14 eV by which such a contact's cells usually scatter", "chemical_potentials_against_the_elements_eV": {"In": -0.35, "Ga": -0.64, "P": -0.35, "Nb": -0.41, "Zn": -0.14}, "cells": [{"contact_face": "(100)", "contact_strains_percent": [2.6, 2.6], "area_angstrom2": 64.1, "formula": "Ga16In16Nb17P36Zn40", "electron_barrier_eV": 0.83, "hole_barrier_eV": 0.9, "interface_energy_J_per_m2": 0.63, "k_mesh": [4, 4, 1], "largest_force_eV_per_angstrom": 0.115, "relaxation_settled": true, "thickest_mixed_layer_angstrom": 0.2, "contact_atoms": 57, "contact_atoms_over_3.6_angstrom_from_the_semiconductors": 40, "structure_from_the_learned_potential": {"lattice_angstrom": [[8.004, 0.0, 0.0], [0.0, 8.004, 0.0], [2.018, -2.028, 37.844]], "species": ["Zn", "Zn", "Zn", "Zn", "Zn", "Zn", "Zn", "Zn", "Zn", "Zn", "Zn", "Zn", "Nb", "Nb", "Nb", "Nb", "P", "P", "P", "P", "In", "In", "In", "In", "P", "P", "P", "P", "Ga", "Ga", "Ga", "Ga", "P", "P", "P", "P", "In", "In", "In", "In", "P", "P", "P", "P", "Ga", "Ga", "Ga", "Ga", "P", "P", "P", "P", "In", "In", "In", "In", "P", "P", "P", "P", "Ga", "Ga", "Ga", "Ga", "P", "P", "P", "P", "In", "In", "In", "In", "P", "P", "P", "P", "Ga", "Ga", "Ga", "Ga", "Nb", "P", "P", "P", "P", "Nb", "Nb", "Nb", "Nb", "Zn", "Zn", "Zn", "Zn", "Zn", "Zn", "Zn", "Zn", "Zn", "Zn", "Zn", "Zn", "Zn", "Zn", "Zn", "Zn", "Nb", "Nb", "Nb", "Nb", "Zn", "Zn", "Zn", "Zn", "Zn", "Zn", "Zn", "Zn", "Zn", "Zn", "Zn", "Zn", "Nb", "Nb", "Nb", "Nb"], "cartesian_positions_angstrom": [[1.987, 8.006, -15.178], [1.987, 4.005, -15.177], [5.989, 8.007, -15.179], [5.989, 4.004, -15.177], [3.993, 2.0, -15.087], [7.995, 6.004, -15.087], [3.992, 6.004, -15.087], [7.994, 2.0, -15.087], [1.992, 2.002, -13.314], [1.992, 6.005, -13.314], [5.994, 2.002, -13.314], [5.994, 6.005, -13.314], [7.993, 8.004, -13.193], [3.991, 4.002, -13.194], [3.991, 8.004, -13.193], [7.993, 4.002, -13.194], [1.987, 4.001, -11.575], [5.99, 4.002, -11.575], [1.987, 8.004, -11.575], [5.99, 8.003, -11.575], [6.006, 2.001, -9.896], [2.004, 6.002, -9.896], [2.004, 2.001, -9.896], [6.006, 6.002, -9.896], [0.002, 2.006, -8.334], [0.002, 6.009, -8.334], [4.004, 6.008, -8.334], [4.004, 2.006, -8.334], [0.003, 0.006, -7.024], [0.003, 4.008, -7.024], [4.005, 8.01, -7.024], [4.005, 4.008, -7.024], [6.006, -0.0, -5.72], [6.006, 4.002, -5.72], [2.004, 8.004, -5.72], [2.004, 4.002, -5.72], [6.003, 6.003, -4.164], [6.003, 2.001, -4.164], [2.001, 6.003, -4.164], [2.001, 2.001, -4.164], [8.004, 6.003, -2.616], [0.0, 2.001, -2.616], [4.002, 6.003, -2.616], [4.002, 2.001, -2.616], [0.0, 0.0, -1.308], [0.0, 4.002, -1.308], [4.002, 8.004, -1.308], [4.002, 4.002, -1.308], [6.003, 0.0, 0.0], [6.003, 4.002, 0.0], [2.001, 8.004, 0.0], [2.001, 4.002, 0.0], [6.003, 6.003, 1.549], [6.003, 2.001, 1.549], [2.001, 6.003, 1.549], [2.001, 2.001, 1.549], [8.004, 6.003, 3.098], [0.0, 2.001, 3.098], [4.002, 6.003, 3.098], [4.002, 2.001, 3.098], [0.0, 0.0, 4.406], [0.0, 4.002, 4.406], [4.002, 8.004, 4.406], [4.002, 4.002, 4.406], [6.008, 0.01, 5.718], [6.001, 3.991, 5.706], [1.996, 8.017, 5.719], [2.004, 3.994, 5.707], [6.011, 5.999, 7.247], [1.986, 6.002, 7.249], [5.982, 2.013, 7.287], [2.017, 2.016, 7.287], [8.0, 5.792, 8.775], [3.999, 5.988, 8.775], [4.0, 1.952, 8.855], [8.001, 2.025, 8.878], [0.002, 7.937, 9.768], [4.0, 4.003, 10.056], [4.003, 7.923, 10.14], [0.002, 2.729, 11.172], [0.003, 5.833, 11.318], [1.968, 7.887, 11.495], [6.038, 7.888, 11.495], [5.943, 4.071, 11.51], [2.061, 4.07, 11.513], [6.116, 1.973, 13.145], [1.894, 1.971, 13.145], [6.007, 5.973, 13.283], [2.001, 5.972, 13.284], [4.005, 3.947, 13.271], [4.005, -0.001, 13.282], [0.004, 7.94, 13.398], [0.004, 4.042, 13.608], [4.003, 1.977, 15.038], [4.004, 5.968, 15.133], [0.001, 1.938, 15.184], [5.988, 0.003, 15.205], [2.02, 0.003, 15.205], [2.049, 3.942, 15.218], [5.961, 3.942, 15.218], [0.001, 6.038, 15.245], [4.003, 7.984, 17.046], [4.003, 3.969, 17.064], [0.0, 7.991, 17.084], [0.001, 3.968, 17.051], [2.01, 5.978, 17.061], [2.019, 1.972, 17.067], [5.992, 5.979, 17.062], [5.984, 1.972, 17.067], [2.005, 7.978, 18.951], [1.999, 3.974, 18.951], [6.006, 7.978, 18.952], [6.012, 3.974, 18.951], [4.003, 5.978, 18.944], [4.003, 1.973, 18.952], [0.001, 5.972, 18.945], [0.001, 1.98, 18.946], [4.004, 7.978, 20.834], [4.004, 3.976, 20.831], [0.002, 7.978, 20.832], [0.002, 3.976, 20.836], [2.002, 5.977, 20.834], [2.001, 1.975, 20.837], [6.003, 5.977, 20.834], [6.004, 1.975, 20.837]]}, "structure_relaxed_in_r2scan": {"lattice_angstrom": [[8.004, 0.0, 0.0], [0.0, 8.004, 0.0], [2.011, -2.026, 37.934]], "species": ["Zn", "Zn", "Zn", "Zn", "Zn", "Zn", "Zn", "Zn", "Zn", "Zn", "Zn", "Zn", "Nb", "Nb", "Nb", "Nb", "P", "P", "P", "P", "In", "In", "In", "In", "P", "P", "P", "P", "Ga", "Ga", "Ga", "Ga", "P", "P", "P", "P", "In", "In", "In", "In", "P", "P", "P", "P", "Ga", "Ga", "Ga", "Ga", "P", "P", "P", "P", "In", "In", "In", "In", "P", "P", "P", "P", "Ga", "Ga", "Ga", "Ga", "P", "P", "P", "P", "In", "In", "In", "In", "P", "P", "P", "P", "Ga", "Ga", "Ga", "Ga", "Nb", "P", "P", "P", "P", "Nb", "Nb", "Nb", "Nb", "Zn", "Zn", "Zn", "Zn", "Zn", "Zn", "Zn", "Zn", "Zn", "Zn", "Zn", "Zn", "Zn", "Zn", "Zn", "Zn", "Nb", "Nb", "Nb", "Nb", "Zn", "Zn", "Zn", "Zn", "Zn", "Zn", "Zn", "Zn", "Zn", "Zn", "Zn", "Zn", "Nb", "Nb", "Nb", "Nb"], "cartesian_positions_angstrom": [[1.992, 8.005, -15.18], [1.992, 4.009, -15.179], [5.994, 8.009, -15.184], [5.994, 4.0, -15.181], [3.994, 2.004, -15.108], [7.999, 6.006, -15.106], [3.99, 6.006, -15.106], [7.995, 2.004, -15.108], [1.992, 2.005, -13.329], [1.992, 6.004, -13.328], [5.994, 2.003, -13.33], [5.994, 6.003, -13.333], [7.992, 8.008, -13.171], [3.998, 4.003, -13.174], [3.998, 8.008, -13.171], [7.992, 4.003, -13.174], [1.993, 4.005, -11.564], [5.996, 3.998, -11.561], [1.993, 8.012, -11.563], [5.996, 8.001, -11.563], [6.002, 2.002, -9.904], [2.0, 6.006, -9.905], [2.0, 2.005, -9.902], [6.002, 5.999, -9.907], [-0.001, 2.0, -8.343], [-0.001, 6.004, -8.344], [4.002, 6.004, -8.344], [4.001, 2.0, -8.343], [-0.001, -0.0, -7.033], [-0.001, 4.002, -7.034], [4.001, 8.004, -7.033], [4.0, 4.002, -7.034], [6.002, 0.0, -5.72], [6.002, 4.003, -5.721], [2.0, 8.004, -5.721], [2.0, 4.002, -5.721], [6.003, 6.003, -4.164], [6.003, 2.001, -4.164], [2.001, 6.003, -4.164], [2.001, 2.001, -4.164], [8.004, 6.003, -2.616], [0.0, 2.001, -2.616], [4.002, 6.003, -2.616], [4.002, 2.001, -2.616], [0.0, 0.0, -1.308], [0.0, 4.002, -1.308], [4.002, 8.004, -1.308], [4.002, 4.002, -1.308], [6.003, 0.0, 0.0], [6.003, 4.002, 0.0], [2.001, 8.004, 0.0], [2.001, 4.002, 0.0], [6.003, 6.003, 1.549], [6.003, 2.001, 1.549], [2.001, 6.003, 1.549], [2.001, 2.001, 1.549], [8.004, 6.003, 3.098], [0.0, 2.001, 3.098], [4.002, 6.003, 3.098], [4.002, 2.001, 3.098], [0.0, 0.0, 4.406], [0.0, 4.002, 4.406], [4.002, 8.004, 4.406], [4.002, 4.002, 4.406], [6.01, 0.016, 5.717], [6.003, 3.989, 5.707], [1.994, 8.02, 5.717], [2.001, 3.989, 5.707], [6.014, 6.001, 7.237], [1.99, 6.001, 7.237], [5.985, 2.01, 7.293], [2.019, 2.01, 7.293], [8.004, 5.774, 8.747], [4.002, 6.001, 8.757], [4.002, 1.968, 8.849], [8.004, 1.998, 8.878], [0.0, 7.905, 9.75], [4.003, 4.018, 10.053], [4.003, 7.938, 10.135], [0.0, 2.749, 11.156], [0.001, 5.79, 11.318], [1.966, 7.88, 11.516], [6.039, 7.88, 11.516], [5.937, 4.104, 11.516], [2.068, 4.103, 11.517], [6.115, 1.985, 13.128], [1.892, 1.985, 13.128], [6.053, 5.982, 13.279], [1.953, 5.982, 13.28], [4.004, 3.967, 13.311], [4.003, 0.007, 13.339], [0.001, 7.98, 13.419], [0.001, 4.014, 13.649], [4.003, 2.001, 15.078], [4.004, 5.967, 15.138], [0.001, 1.936, 15.206], [5.994, 0.008, 15.228], [2.012, 0.008, 15.228], [2.054, 3.957, 15.248], [5.953, 3.958, 15.249], [0.001, 6.036, 15.282], [4.003, 7.985, 17.074], [4.003, 3.978, 17.111], [0.001, 7.994, 17.118], [0.001, 3.972, 17.082], [2.015, 5.989, 17.101], [2.02, 1.974, 17.09], [5.992, 5.989, 17.101], [5.987, 1.974, 17.09], [2.006, 7.986, 18.995], [2.0, 3.977, 18.993], [6.001, 7.986, 18.995], [6.007, 3.977, 18.993], [4.003, 5.986, 18.991], [4.003, 1.974, 18.995], [0.001, 5.976, 18.992], [0.001, 1.983, 18.993], [4.003, 7.982, 20.889], [4.003, 3.981, 20.88], [0.001, 7.981, 20.883], [0.001, 3.977, 20.89], [2.001, 5.98, 20.902], [2.003, 1.98, 20.909], [6.006, 5.98, 20.902], [6.004, 1.98, 20.909]]}}, {"contact_face": "(110)", "contact_strains_percent": [2.6, -3.3], "area_angstrom2": 64.1, "formula": "Ga16In16Nb15P37Zn41", "electron_barrier_eV": 0.72, "hole_barrier_eV": 1.02, "interface_energy_J_per_m2": 0.86, "rough_electron_barriers_at_the_semiconductors_upper_and_lower_faces_from_the_field_in_its_middle_eV": [0.88, 0.55], "k_mesh": [6, 2, 1], "largest_force_eV_per_angstrom": 0.069, "relaxation_settled": true, "thickest_mixed_layer_angstrom": 0.2, "contact_atoms": 56, "contact_atoms_over_3.6_angstrom_from_the_semiconductors": 34, "structure_from_the_learned_potential": {"lattice_angstrom": [[4.002, 4.002, 0.0], [-8.004, 8.004, 0.0], [-3.177, 2.92, 37.362]], "species": ["Nb", "Nb", "Zn", "Zn", "Zn", "Nb", "Zn", "Zn", "Zn", "Zn", "Zn", "Zn", "Zn", "Zn", "Zn", "Nb", "Nb", "Nb", "P", "Zn", "P", "P", "P", "P", "In", "In", "In", "In", "P", "P", "P", "P", "Ga", "Ga", "Ga", "Ga", "P", "P", "P", "P", "In", "In", "In", "In", "P", "P", "P", "P", "Ga", "Ga", "Ga", "Ga", "P", "P", "P", "P", "In", "In", "In", "In", "P", "P", "P", "P", "Ga", "Ga", "Ga", "Ga", "P", "P", "P", "P", "In", "In", "In", "In", "P", "P", "P", "P", "Ga", "Ga", "Ga", "P", "Ga", "Zn", "P", "P", "P", "Nb", "Nb", "Nb", "Zn", "Zn", "Zn", "Zn", "Zn", "Zn", "Zn", "Zn", "Zn", "Zn", "Nb", "Zn", "Zn", "Nb", "Nb", "Zn", "Zn", "Zn", "Zn", "Zn", "Zn", "Zn", "Zn", "Zn", "Nb", "Nb", "Nb", "Zn", "Zn", "Zn", "Zn", "Zn", "Zn"], "cartesian_positions_angstrom": [[-1.089, 1.423, -16.106], [-3.753, 4.084, -16.066], [-4.399, 8.742, -16.008], [-1.752, 6.078, -16.02], [0.927, 3.403, -16.027], [-6.386, 6.731, -15.978], [-1.437, 3.765, -14.788], [0.538, 5.744, -14.736], [-6.754, 9.088, -14.69], [-4.759, 11.09, -14.691], [-2.061, 8.341, -14.678], [-4.006, 6.382, -14.586], [-1.245, 1.455, -13.422], [-6.245, 6.638, -13.226], [-3.773, 4.128, -13.198], [-4.371, 8.764, -13.162], [0.769, 3.402, -13.177], [-1.652, 5.974, -13.026], [3.069, 3.08, -12.089], [0.706, 0.853, -12.094], [0.664, 5.647, -12.057], [-2.144, 8.274, -11.991], [-1.461, 3.663, -11.951], [-5.444, 7.854, -11.133], [-2.067, 6.034, -10.164], [2.002, 2.107, -9.89], [-1.937, 9.742, -9.822], [-2.11, 2.242, -9.795], [-0.026, 2.028, -8.358], [-0.153, 6.069, -8.351], [-3.91, 5.938, -8.337], [-3.983, 10.004, -8.334], [0.005, 8.003, -6.971], [-4.003, 7.982, -7.048], [0.023, 0.002, -7.027], [-0.015, 4.049, -7.043], [-2.013, 8.009, -5.714], [-5.99, 8.003, -5.729], [1.999, 4.008, -5.75], [-1.987, 3.992, -5.706], [-2.001, 6.003, -4.164], [-6.003, 6.003, -4.164], [2.001, 2.001, -4.164], [2.001, 6.003, -4.164], [0.0, 6.003, -2.616], [-4.002, 6.003, -2.616], [-4.002, 10.005, -2.616], [0.0, 2.001, -2.616], [0.0, 8.004, -1.308], [-4.002, 8.004, -1.308], [0.0, 0.0, -1.308], [0.0, 4.002, -1.308], [-2.001, 8.004, 0.0], [-6.003, 8.004, 0.0], [2.001, 4.002, 0.0], [-2.001, 4.002, 0.0], [-2.001, 6.003, 1.549], [-6.003, 6.003, 1.549], [2.001, 2.001, 1.549], [2.001, 6.003, 1.549], [0.0, 6.003, 3.098], [-4.002, 6.003, 3.098], [-4.002, 10.005, 3.098], [0.0, 2.001, 3.098], [0.0, 8.004, 4.406], [-4.002, 8.004, 4.406], [0.0, 0.0, 4.406], [0.0, 4.002, 4.406], [-1.974, 7.932, 5.767], [-5.998, 7.988, 5.653], [1.98, 4.049, 5.693], [-2.005, 4.003, 5.751], [1.902, 1.997, 7.135], [-5.865, 6.011, 7.201], [1.901, 6.011, 7.315], [-1.91, 5.932, 7.423], [-4.014, 10.167, 8.503], [-0.037, 1.947, 8.771], [-3.976, 6.086, 8.892], [0.056, 5.875, 9.05], [-3.963, 8.28, 9.757], [-4.044, 11.962, 9.974], [0.119, 3.787, 10.183], [-5.974, 7.886, 11.05], [-4.61, 5.854, 11.242], [0.255, 6.362, 11.401], [-2.612, 8.356, 11.714], [2.462, 3.288, 11.712], [-1.79, 3.929, 11.724], [-2.308, 6.174, 12.908], [-4.894, 9.084, 12.906], [0.402, 3.714, 12.967], [-1.563, 1.658, 12.984], [-6.913, 7.048, 13.066], [-0.298, 8.208, 13.126], [0.73, 1.378, 14.354], [0.087, 5.981, 14.363], [-4.566, 6.668, 14.4], [-2.602, 8.629, 14.426], [2.752, 3.354, 14.444], [-1.902, 3.974, 14.51], [-2.25, 6.322, 15.755], [-6.914, 7.011, 15.75], [-4.927, 9.012, 15.766], [0.422, 3.655, 15.792], [-1.59, 1.653, 15.806], [-4.252, 4.325, 15.796], [0.755, 1.336, 17.155], [-1.919, 3.985, 17.208], [-4.576, 6.681, 17.146], [2.768, 3.336, 17.184], [0.079, 5.985, 17.164], [-2.592, 8.674, 17.167], [-1.573, 1.659, 18.583], [-4.248, 4.326, 18.533], [-6.921, 7.008, 18.532], [0.427, 3.659, 18.562], [-2.245, 6.328, 18.555], [-4.931, 9.013, 18.552], [2.75, 3.34, 19.939], [0.103, 5.987, 19.936], [-2.603, 8.668, 19.909], [0.759, 1.344, 19.964], [-1.896, 3.99, 19.953], [-4.593, 6.674, 19.887]]}, "structure_relaxed_in_r2scan": {"lattice_angstrom": [[4.002, 4.002, 0.0], [-8.004, 8.004, 0.0], [-3.209, 2.904, 37.349]], "species": ["Nb", "Nb", "Zn", "Zn", "Zn", "Nb", "Zn", "Zn", "Zn", "Zn", "Zn", "Zn", "Zn", "Zn", "Zn", "Nb", "Nb", "Nb", "P", "Zn", "P", "P", "P", "P", "In", "In", "In", "In", "P", "P", "P", "P", "Ga", "Ga", "Ga", "Ga", "P", "P", "P", "P", "In", "In", "In", "In", "P", "P", "P", "P", "Ga", "Ga", "Ga", "Ga", "P", "P", "P", "P", "In", "In", "In", "In", "P", "P", "P", "P", "Ga", "Ga", "Ga", "Ga", "P", "P", "P", "P", "In", "In", "In", "In", "P", "P", "P", "P", "Ga", "Ga", "Ga", "P", "Ga", "Zn", "P", "P", "P", "Nb", "Nb", "Nb", "Zn", "Zn", "Zn", "Zn", "Zn", "Zn", "Zn", "Zn", "Zn", "Zn", "Nb", "Zn", "Zn", "Nb", "Nb", "Zn", "Zn", "Zn", "Zn", "Zn", "Zn", "Zn", "Zn", "Zn", "Nb", "Nb", "Nb", "Zn", "Zn", "Zn", "Zn", "Zn", "Zn"], "cartesian_positions_angstrom": [[-1.052, 1.439, -16.097], [-3.706, 4.07, -16.039], [-4.375, 8.779, -16.019], [-1.707, 6.074, -16.04], [0.979, 3.405, -16.023], [-6.334, 6.755, -15.985], [-1.377, 3.771, -14.788], [0.58, 5.736, -14.727], [-6.73, 9.11, -14.681], [-4.708, 11.091, -14.702], [-2.072, 8.322, -14.735], [-3.952, 6.394, -14.621], [-1.169, 1.437, -13.406], [-6.113, 6.6, -13.234], [-3.821, 4.211, -13.19], [-4.298, 8.781, -13.158], [0.792, 3.427, -13.116], [-1.612, 5.966, -13.034], [3.152, 3.046, -12.155], [0.786, 0.841, -12.071], [0.753, 5.75, -12.075], [-2.058, 8.342, -12.009], [-1.55, 3.655, -11.971], [-5.364, 7.805, -11.159], [-2.062, 6.038, -10.171], [1.958, 2.077, -9.946], [-1.988, 9.742, -9.824], [-2.093, 2.197, -9.759], [-0.026, 2.025, -8.321], [-0.159, 6.045, -8.335], [-3.936, 5.916, -8.357], [-4.038, 10.001, -8.356], [-0.019, 7.993, -6.98], [-4.03, 7.968, -7.069], [-0.003, -0.007, -7.025], [-0.039, 4.038, -7.018], [-2.041, 8.01, -5.719], [-6.008, 7.998, -5.73], [1.984, 4.005, -5.735], [-2.018, 3.996, -5.697], [-2.001, 6.003, -4.164], [-6.003, 6.003, -4.164], [2.001, 2.001, -4.164], [2.001, 6.003, -4.164], [0.0, 6.003, -2.616], [-4.002, 6.003, -2.616], [-4.002, 10.005, -2.616], [0.0, 2.001, -2.616], [0.0, 8.004, -1.308], [-4.002, 8.004, -1.308], [0.0, 0.0, -1.308], [0.0, 4.002, -1.308], [-2.001, 8.004, 0.0], [-6.003, 8.004, 0.0], [2.001, 4.002, 0.0], [-2.001, 4.002, 0.0], [-2.001, 6.003, 1.549], [-6.003, 6.003, 1.549], [2.001, 2.001, 1.549], [2.001, 6.003, 1.549], [0.0, 6.003, 3.098], [-4.002, 6.003, 3.098], [-4.002, 10.005, 3.098], [0.0, 2.001, 3.098], [0.0, 8.004, 4.406], [-4.002, 8.004, 4.406], [0.0, 0.0, 4.406], [0.0, 4.002, 4.406], [-1.982, 7.944, 5.745], [-6.001, 8.005, 5.656], [1.977, 4.066, 5.702], [-2.006, 4.002, 5.751], [1.889, 2.016, 7.145], [-5.876, 6.014, 7.188], [1.883, 6.022, 7.353], [-1.909, 5.952, 7.403], [-4.016, 10.173, 8.504], [-0.034, 1.986, 8.797], [-3.98, 6.092, 8.858], [0.013, 5.963, 9.07], [-3.952, 8.274, 9.752], [-4.02, 11.978, 9.966], [0.056, 3.88, 10.169], [-5.954, 7.863, 11.046], [-4.616, 5.84, 11.204], [0.324, 6.214, 11.521], [-2.564, 8.348, 11.7], [2.568, 3.303, 11.76], [-1.831, 3.877, 11.744], [-2.304, 6.165, 12.88], [-4.922, 9.1, 12.891], [0.453, 3.704, 12.938], [-1.494, 1.621, 12.996], [-6.972, 7.058, 13.067], [-0.271, 8.182, 13.087], [0.736, 1.362, 14.346], [0.088, 5.962, 14.392], [-4.564, 6.644, 14.38], [-2.586, 8.643, 14.393], [2.722, 3.303, 14.502], [-1.873, 3.971, 14.491], [-2.236, 6.312, 15.739], [-6.901, 6.997, 15.749], [-4.901, 8.987, 15.762], [0.42, 3.651, 15.789], [-1.588, 1.638, 15.809], [-4.238, 4.314, 15.779], [0.762, 1.326, 17.146], [-1.91, 3.978, 17.189], [-4.571, 6.659, 17.134], [2.774, 3.319, 17.179], [0.091, 5.981, 17.159], [-2.576, 8.655, 17.142], [-1.556, 1.644, 18.573], [-4.243, 4.318, 18.529], [-6.916, 6.996, 18.537], [0.44, 3.651, 18.55], [-2.235, 6.32, 18.532], [-4.913, 8.989, 18.529], [2.764, 3.324, 19.93], [0.116, 5.987, 19.924], [-2.59, 8.651, 19.904], [0.771, 1.326, 19.95], [-1.894, 3.99, 19.939], [-4.581, 6.662, 19.877]]}}, {"contact_face": "(111)", "contact_strains_percent": [2.6, -1.3], "area_angstrom2": 80.1, "formula": "Ga20In20Nb19P45Zn54", "electron_barrier_eV": 0.64, "hole_barrier_eV": 1.09, "interface_energy_J_per_m2": 0.99, "rough_electron_barriers_at_the_semiconductors_upper_and_lower_faces_from_the_field_in_its_middle_eV": [0.56, 0.72], "k_mesh": [6, 2, 1], "largest_force_eV_per_angstrom": 0.058, "relaxation_settled": true, "thickest_mixed_layer_angstrom": 2.1, "contact_atoms": 73, "contact_atoms_over_3.6_angstrom_from_the_semiconductors": 45, "structure_from_the_learned_potential": {"lattice_angstrom": [[4.002, 4.002, 0.0], [-12.006, 8.004, 0.0], [-1.449, 0.814, 37.971]], "species": ["Zn", "Zn", "Zn", "Zn", "Zn", "Zn", "Nb", "Zn", "Zn", "Zn", "Nb", "Nb", "Nb", "Zn", "Zn", "Nb", "Nb", "P", "Zn", "Zn", "Zn", "Zn", "Zn", "Zn", "P", "P", "P", "P", "P", "Zn", "In", "In", "In", "In", "In", "P", "P", "P", "P", "P", "Ga", "Ga", "Ga", "Ga", "Ga", "P", "P", "P", "P", "P", "In", "In", "In", "In", "In", "P", "P", "P", "P", "P", "Ga", "Ga", "Ga", "Ga", "Ga", "P", "P", "P", "P", "P", "In", "In", "In", "In", "In", "P", "P", "P", "P", "P", "Ga", "Ga", "Ga", "Ga", "Ga", "P", "P", "P", "P", "P", "In", "In", "In", "In", "In", "P", "P", "P", "P", "P", "Ga", "Ga", "Ga", "Ga", "Ga", "Nb", "P", "P", "P", "P", "Zn", "Zn", "Nb", "Nb", "Zn", "Nb", "Zn", "Zn", "Zn", "Zn", "Zn", "Zn", "Nb", "Zn", "Zn", "Zn", "Nb", "Zn", "Zn", "Zn", "Zn", "Nb", "Zn", "Zn", "Zn", "Zn", "Zn", "Zn", "Zn", "Zn", "Nb", "Nb", "Nb", "Zn", "Zn", "Zn", "Zn", "Zn", "Zn", "Zn", "Zn", "Zn", "Nb", "Nb", "Nb", "Zn", "Zn", "Zn"], "cartesian_positions_angstrom": [[-4.614, 5.302, -16.016], [0.012, 6.502, -15.953], [-7.257, 5.949, -15.978], [-10.626, 9.202, -15.901], [0.689, 3.882, -15.876], [-5.905, 10.576, -15.881], [-7.888, 8.599, -15.903], [-5.255, 7.907, -15.876], [-1.958, 4.56, -15.837], [-8.598, 11.264, -15.816], [-1.304, 1.889, -15.742], [-2.598, 7.272, -15.708], [-3.732, 4.055, -13.797], [-9.222, 8.152, -13.782], [-7.539, 10.122, -13.676], [1.718, 2.706, -13.637], [-4.643, 9.381, -13.64], [-6.17, 4.783, -13.651], [0.934, 5.404, -13.596], [-6.758, 7.46, -13.587], [-0.993, 3.385, -13.484], [-4.126, 6.666, -13.473], [-1.555, 5.968, -13.397], [-0.397, 0.782, -13.357], [-10.012, 6.75, -11.995], [-10.488, 8.914, -11.896], [-5.339, 7.796, -11.684], [1.94, 4.082, -11.593], [-2.561, 4.195, -11.591], [-5.072, 3.897, -11.548], [-2.075, 2.152, -10.038], [-5.928, 5.779, -9.953], [-2.109, 6.205, -9.893], [-5.952, 9.576, -9.777], [2.005, 2.239, -9.764], [-0.029, 5.984, -8.386], [-7.921, 6.002, -8.354], [-0.095, 2.045, -8.375], [-7.975, 9.972, -8.309], [-4.021, 6.034, -8.276], [-8.02, 7.976, -7.0], [-3.983, 3.984, -7.042], [-3.963, 8.018, -6.986], [0.002, 0.034, -7.045], [-0.023, 4.024, -7.023], [-10.018, 8.004, -5.725], [-1.969, 8.005, -5.706], [-5.998, 8.012, -5.72], [2.003, 3.994, -5.741], [-2.005, 4.0, -5.713], [-6.003, 10.005, -4.164], [-2.001, 6.003, -4.164], [-6.003, 6.003, -4.164], [2.001, 2.001, -4.164], [-2.001, 2.001, -4.164], [-8.004, 6.003, -2.616], [0.0, 6.003, -2.616], [-4.002, 6.003, -2.616], [-8.004, 10.005, -2.616], [0.0, 2.001, -2.616], [-8.004, 8.004, -1.308], [-4.002, 4.002, -1.308], [-4.002, 8.004, -1.308], [0.0, 0.0, -1.308], [0.0, 4.002, -1.308], [-10.005, 8.004, 0.0], [-2.001, 8.004, 0.0], [-6.003, 8.004, 0.0], [2.001, 4.002, 0.0], [-2.001, 4.002, 0.0], [-6.003, 10.005, 1.549], [-2.001, 6.003, 1.549], [-6.003, 6.003, 1.549], [2.001, 2.001, 1.549], [-2.001, 2.001, 1.549], [-8.004, 6.003, 3.098], [0.0, 6.003, 3.098], [-4.002, 6.003, 3.098], [-8.004, 10.005, 3.098], [0.0, 2.001, 3.098], [-8.004, 8.004, 4.406], [-4.002, 4.002, 4.406], [-4.002, 8.004, 4.406], [0.0, 0.0, 4.406], [0.0, 4.002, 4.406], [-9.99, 7.988, 5.776], [-2.028, 8.044, 5.704], [-6.034, 8.012, 5.728], [2.029, 3.953, 5.712], [-1.985, 3.977, 5.67], [-2.003, 5.998, 7.15], [-1.924, 1.972, 7.193], [-6.116, 6.036, 7.291], [-9.948, 10.005, 7.334], [-6.042, 9.969, 7.334], [0.035, 6.054, 8.636], [-4.011, 5.93, 8.67], [0.022, 2.032, 8.82], [-8.106, 6.001, 9.0], [-7.995, 10.146, 9.084], [-0.086, 4.113, 9.919], [-3.77, 7.852, 9.989], [-3.923, 3.981, 9.995], [0.188, 0.36, 10.505], [-8.318, 8.21, 10.572], [-6.132, 10.248, 10.886], [-5.78, 7.814, 11.255], [-1.975, 4.287, 11.297], [-1.828, 7.649, 11.355], [1.76, 4.106, 11.392], [1.339, 2.414, 13.025], [-9.956, 7.891, 13.102], [-7.293, 7.363, 13.108], [-1.946, 5.953, 13.146], [-7.872, 9.951, 13.139], [-0.634, 0.479, 13.136], [0.702, 5.371, 13.158], [-3.922, 3.977, 13.184], [-1.222, 3.117, 13.195], [-4.594, 6.563, 13.197], [-6.642, 4.74, 13.236], [-5.164, 9.287, 13.231], [-9.474, 9.458, 15.298], [-0.808, 4.74, 15.375], [1.839, 4.096, 15.372], [-6.772, 8.817, 15.375], [-2.843, 2.759, 15.41], [-6.117, 6.16, 15.395], [-0.147, 2.117, 15.4], [-1.474, 7.462, 15.436], [-3.468, 5.446, 15.434], [-4.104, 8.138, 15.431], [-8.779, 6.817, 15.425], [-7.461, 11.447, 15.428], [-9.01, 10.981, 17.598], [-7.655, 5.668, 17.632], [-2.348, 4.292, 17.639], [-8.337, 8.352, 17.585], [-2.996, 6.992, 17.654], [-1.673, 1.634, 17.634], [-6.315, 10.321, 17.641], [-5.004, 4.998, 17.669], [0.318, 3.655, 17.647], [-10.996, 8.993, 17.606], [-5.653, 7.668, 17.626], [-0.341, 6.312, 17.651], [-9.869, 7.884, 19.828], [-4.513, 6.554, 19.879], [0.797, 5.183, 19.908], [-5.17, 9.187, 19.886], [-3.873, 3.824, 19.902], [1.459, 2.518, 19.859], [-7.2, 7.228, 19.811], [-1.888, 5.813, 19.857], [-0.539, 0.49, 19.859], [-7.842, 9.872, 19.839], [-6.558, 4.51, 19.883], [-1.227, 3.149, 19.894]]}, "structure_relaxed_in_r2scan": {"lattice_angstrom": [[4.002, 4.002, 0.0], [-12.006, 8.004, 0.0], [-1.493, 0.859, 37.978]], "species": ["Zn", "Zn", "Zn", "Zn", "Zn", "Zn", "Nb", "Zn", "Zn", "Zn", "Nb", "Nb", "Nb", "Zn", "Zn", "Nb", "Nb", "P", "Zn", "Zn", "Zn", "Zn", "Zn", "Zn", "P", "P", "P", "P", "P", "Zn", "In", "In", "In", "In", "In", "P", "P", "P", "P", "P", "Ga", "Ga", "Ga", "Ga", "Ga", "P", "P", "P", "P", "P", "In", "In", "In", "In", "In", "P", "P", "P", "P", "P", "Ga", "Ga", "Ga", "Ga", "Ga", "P", "P", "P", "P", "P", "In", "In", "In", "In", "In", "P", "P", "P", "P", "P", "Ga", "Ga", "Ga", "Ga", "Ga", "P", "P", "P", "P", "P", "In", "In", "In", "In", "In", "P", "P", "P", "P", "P", "Ga", "Ga", "Ga", "Ga", "Ga", "Nb", "P", "P", "P", "P", "Zn", "Zn", "Nb", "Nb", "Zn", "Nb", "Zn", "Zn", "Zn", "Zn", "Zn", "Zn", "Nb", "Zn", "Zn", "Zn", "Nb", "Zn", "Zn", "Zn", "Zn", "Nb", "Zn", "Zn", "Zn", "Zn", "Zn", "Zn", "Zn", "Zn", "Nb", "Nb", "Nb", "Zn", "Zn", "Zn", "Zn", "Zn", "Zn", "Zn", "Zn", "Zn", "Nb", "Nb", "Nb", "Zn", "Zn", "Zn"], "cartesian_positions_angstrom": [[-4.562, 5.279, -16.048], [0.016, 6.51, -15.942], [-7.267, 5.943, -15.958], [-10.634, 9.198, -15.863], [0.707, 3.873, -15.883], [-5.891, 10.577, -15.861], [-7.882, 8.609, -15.899], [-5.255, 7.891, -15.86], [-1.956, 4.568, -15.845], [-8.616, 11.267, -15.818], [-1.308, 1.905, -15.74], [-2.58, 7.283, -15.732], [-3.738, 4.068, -13.806], [-9.227, 8.162, -13.76], [-7.547, 10.111, -13.687], [1.708, 2.731, -13.603], [-4.63, 9.412, -13.598], [-6.171, 4.825, -13.704], [0.937, 5.414, -13.6], [-6.759, 7.49, -13.595], [-0.993, 3.439, -13.511], [-4.134, 6.7, -13.51], [-1.589, 5.968, -13.408], [-0.403, 0.837, -13.357], [-10.11, 6.792, -11.98], [-10.474, 8.954, -11.864], [-5.406, 7.756, -11.651], [2.02, 4.054, -11.556], [-2.549, 4.16, -11.577], [-5.095, 3.855, -11.587], [-2.057, 2.126, -10.045], [-5.929, 5.732, -9.979], [-2.069, 6.128, -9.909], [-5.956, 9.555, -9.8], [2.02, 2.223, -9.719], [-0.007, 5.985, -8.375], [-7.926, 5.992, -8.368], [-0.093, 2.034, -8.355], [-7.956, 9.966, -8.28], [-4.013, 6.03, -8.296], [-8.008, 7.967, -7.001], [-3.984, 3.993, -7.05], [-3.966, 8.013, -7.004], [-0.001, 0.022, -7.029], [-0.029, 4.016, -7.027], [-10.012, 8.003, -5.716], [-1.972, 8.003, -5.706], [-5.991, 8.007, -5.714], [1.988, 3.996, -5.729], [-2.008, 4.003, -5.707], [-6.003, 10.005, -4.164], [-2.001, 6.003, -4.164], [-6.003, 6.003, -4.164], [2.001, 2.001, -4.164], [-2.001, 2.001, -4.164], [-8.004, 6.003, -2.616], [0.0, 6.003, -2.616], [-4.002, 6.003, -2.616], [-8.004, 10.005, -2.616], [0.0, 2.001, -2.616], [-8.004, 8.004, -1.308], [-4.002, 4.002, -1.308], [-4.002, 8.004, -1.308], [0.0, 0.0, -1.308], [0.0, 4.002, -1.308], [-10.005, 8.004, 0.0], [-2.001, 8.004, 0.0], [-6.003, 8.004, 0.0], [2.001, 4.002, 0.0], [-2.001, 4.002, 0.0], [-6.003, 10.005, 1.549], [-2.001, 6.003, 1.549], [-6.003, 6.003, 1.549], [2.001, 2.001, 1.549], [-2.001, 2.001, 1.549], [-8.004, 6.003, 3.098], [0.0, 6.003, 3.098], [-4.002, 6.003, 3.098], [-8.004, 10.005, 3.098], [0.0, 2.001, 3.098], [-8.004, 8.004, 4.406], [-4.002, 4.002, 4.406], [-4.002, 8.004, 4.406], [0.0, 0.0, 4.406], [0.0, 4.002, 4.406], [-9.989, 7.98, 5.767], [-2.022, 8.052, 5.704], [-6.03, 8.014, 5.735], [2.024, 3.95, 5.708], [-1.985, 3.976, 5.665], [-1.994, 5.999, 7.148], [-1.911, 1.968, 7.193], [-6.116, 6.037, 7.31], [-9.944, 9.992, 7.327], [-6.013, 9.969, 7.356], [0.044, 6.021, 8.631], [-3.994, 5.904, 8.667], [0.031, 2.012, 8.81], [-8.064, 5.979, 9.011], [-8.006, 10.153, 9.081], [-0.078, 4.081, 9.922], [-3.756, 7.823, 9.992], [-3.886, 3.95, 9.981], [0.087, 0.316, 10.471], [-8.354, 8.322, 10.691], [-6.112, 10.244, 10.833], [-5.753, 7.834, 11.243], [-1.965, 4.237, 11.282], [-1.788, 7.644, 11.328], [1.768, 4.094, 11.378], [1.357, 2.399, 13.019], [-9.942, 7.863, 13.138], [-7.251, 7.386, 13.115], [-1.952, 5.944, 13.096], [-7.882, 9.959, 13.114], [-0.619, 0.509, 13.154], [0.718, 5.334, 13.166], [-3.916, 3.976, 13.192], [-1.214, 3.148, 13.212], [-4.608, 6.542, 13.205], [-6.626, 4.727, 13.213], [-5.13, 9.328, 13.187], [-9.457, 9.464, 15.306], [-0.829, 4.747, 15.363], [1.835, 4.095, 15.374], [-6.761, 8.836, 15.37], [-2.846, 2.752, 15.415], [-6.131, 6.158, 15.399], [-0.146, 2.12, 15.412], [-1.475, 7.462, 15.413], [-3.46, 5.453, 15.44], [-4.105, 8.142, 15.399], [-8.789, 6.814, 15.414], [-7.473, 11.476, 15.427], [-9.032, 10.997, 17.624], [-7.675, 5.68, 17.635], [-2.354, 4.314, 17.65], [-8.348, 8.358, 17.583], [-3.011, 7.01, 17.645], [-1.682, 1.649, 17.641], [-6.342, 10.336, 17.641], [-5.017, 5.01, 17.654], [0.302, 3.675, 17.645], [-11.004, 9.014, 17.614], [-5.666, 7.685, 17.629], [-0.355, 6.331, 17.653], [-9.899, 7.919, 19.846], [-4.537, 6.587, 19.867], [0.773, 5.219, 19.903], [-5.212, 9.226, 19.89], [-3.902, 3.864, 19.894], [1.423, 2.564, 19.876], [-7.236, 7.247, 19.832], [-1.906, 5.852, 19.873], [-0.559, 0.531, 19.874], [-7.868, 9.902, 19.851], [-6.586, 4.543, 19.87], [-1.252, 3.184, 19.904]]}}], "notes_on_the_results": {"notes": ["in cells 1, 2 and 3 the two interfaces together are rich in the semiconductor's anions, as the search could choose among a face's endings and add atoms; a real contact with fewer to draw on could have another barrier", "in 1 of its 3 cells the two crystals have mixed, so the interface isn't abrupt: the barrier there is that of the mixed layer found, and not of the contact's own crystal and face, and the interface energy includes the heat of that reaction, as far as this thin cell and short search let it go", "the search could add or remove atoms at the chemical potentials given, as if from a reservoir, and the interface energy includes what that gained; had the two crystals been their only source, with pure elements left over or the alloy's proportions shifted, the same cells would give 1.11 J/m², or less if those elements reacted in turn", "along (001) this ordered alloy is a stack of pure planes, and the search tried only three of each face's four endings, so which parent compound's layer meets the contact, and a surplus of up to a plane, may come from that limit or from only a slight preference"]}, "run_times": ["structure search with the learned potential PET-MAD, 4 runs (125 to 162 atoms): 601 to 963 s each on 16 vCPUs (AMD EPYC).", "r²SCAN relaxation in our DFT code, 3 runs (125 to 158 atoms): 118 to 178 s each on 16 vCPUs (AMD EPYC, Intel Xeon).", "r²SCAN single point in our DFT code (125 atoms): 703 s on 16 vCPUs (AMD EPYC).", "r²SCAN single point in our DFT code, 2 runs (125 to 158 atoms): 139 to 159 s each on 16 vCPUs (AMD EPYC)."]}